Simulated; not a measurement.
{"formula": "CaCO3", "space_group": "R-3c", "property": "the elastic constants, and the bulk, shear and Young's moduli", "method": {"name": "small strains, starting from the crystal as relaxed in RPBE", "program": "our DFT code", "run_in": "RPBE", "as_run": ["Our DFT code strained the relaxed crystal, in RPBE."], "by_quantity": ["bulk modulus: RPBE, Hill's mean"], "in_general": "The cell is strained slightly along each independent direction, its atoms are relaxed, and the elastic constants are read from the stresses, in the ground state's own method and magnetic order. The moduli are Hill's means for a dense polycrystal at 0 K. They say how a perfect crystal gives at first, and nothing of when it yields or breaks. Our DFT code, VASP or ABINIT gives the forces and stresses, and our own scripts fit the constants to them. Outside our DFT code they also relax the atoms, and they correct VASP's stress for its cutoff."}, "notes": ["Our DFT code strained the relaxed crystal, in RPBE."], "values": {"bulk_modulus_in_GPa": 64, "shear_modulus_in_GPa": 30, "Young's_modulus_in_GPa": 78}, "structure": {"cell": {"a": 5.097, "c": 17.704}, "sites": [["Ca", "6b", 0, 0, 0], ["C", "6a", 0, 0, 0.25], ["O", "18e", 0.2554, 0, 0.25]], "relaxed_in": "RPBE", "starting_structure": "a measured one from the Crystallography Open Database"}, "notes_on_the_results": {"notes": ["Elastic constants in GPa (atoms relaxed under strains of about 1%, x along a and y in the plane of a and b): C₁₁ = 129, C₁₂ = 48.1, C₁₃ = 42.4, C₃₃ = 76.7, C₄₄ = 27.7, C₁₄ = 12.7.", "A polycrystal, by Hill's mean: bulk modulus 64.4 GPa, shear modulus 30.0 GPa, Young's modulus 77.9 GPa, Poisson's ratio 0.30."]}, "run_times": {"this_calculation": ["Our DFT code, RPBE relaxation in a fixed cell for the elastic constants, 4 runs (10 atoms, 196 k-points, 5 steps): 8 to 12 s each on 16 vCPUs, summing to 40 s.", "Our DFT code, RPBE relaxation in a fixed cell for the elastic constants (10 atoms, 196 k-points, 1 step): 2 s on 4 vCPUs (AMD EPYC).", "Together these used 11 vCPU-minutes."]}}